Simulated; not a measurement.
{"material": "amorphous SiO₂/largely crystalline HfO₂ with an oxide layer of Pr, at 10.9×10¹⁴ cations/cm²", "family": "thinner and thicker dipole layers between amorphous silica and largely crystalline hafnia", "design": {"dopant": "Pr", "codopant": null, "share": 50, "cations": 12}, "added_cations_1e14_per_cm2": {"Pr": 10.88}, "method": "Learned potentials made this structure. NEP89 quenched the two films, and PET-MAD relaxed them, and then, with every mass set to 25 u, melted the middle of the stack at 5000 K, held it at 3200 K for 4.5 ps, cooled it to 1400 K in 9 ps and then to 100 K, and relaxed it. r²SCAN in our DFT code at 500 eV (PAW, Γ point, dipole correction) then relaxed it for up to 12 steps, towards 0.12 eV/Å. Atoms tagged 0 stayed where the potentials put them, and those tagged 2 moved as one body. The undoped stacks' and crystalline oxides' values were calculated beforehand in our DFT code, with the same PAW files. A threshold shift is the vacuum step of a blank, which is the same stack with a layer of HfO₂, less this stack's. The learned potential is poor for open 4f shells, so it melted La in place of Pr, and only the DFT relaxation tells the two apart. There Pr is trivalent, with its 4f electrons held in the core, so their levels are left out of the gap. The blank's layer has as many cations as this one. What HSE06 adds to the blank is taken from a blank with eight. No cell was tested for whether bonds still join the silica to the hafnia.", "check_against_measurements": "At this dose the method failed its check. With La, Al and Y, mean shifts from the blank were 0.37 V off, where predicting no shift gives 0.29, though the three came out in the measured order. From the stack with no layer, which wasn't the check's zero, they were 0.20 V off. The measured values were interpolated or scaled from other doses, and the other elements and quantities are unchecked at this one. No measured shift was compared for Pr.", "limits": "There is no silicon channel, gate metal or fixed charge, and the layer was put at the interface by hand. The potentials have no explicit long-range electrostatics. PET-MAD's energies favour large dipoles more than r²SCAN's do, so it probably exaggerates differences between layers. The slab's free faces can set its gap. The melt's height is fixed by an assumed volume for each oxide, which the added thickness mostly repeats.", "note": "This is one small glass. Its step scatters from glass to glass by 0.6 to 1.2 V, depending on the layer, so only the mean of many is a prediction. A state's shares are as our DFT code divides it among the atoms, and another division would give other shares.", "caution": "Some of these results are doubtful; see the notes after them.", "zero_of_the_shifts": "The blank only adds HfO₂ to HfO₂, which should shift nothing, yet its vacuum step lies 0.41 ± 0.05 V from that of the stack with no layer, for an unknown cause. So the zero of these shifts is unsure by about that much, and those from the blank were mostly more negative than the measured ones.", "threshold_shift_of_all_cells_V": {"mean": -0.858, "standard_error": 0.08, "cells": 127, "mean_from_the_stack_with_no_layer": -0.445}, "r2SCAN": {"vacuum_step_hafnia_less_silica_eV": -1.529, "slab_gap_eV": 3.471, "highest_filled_state_shares": {"Si": 0.01, "O": 0.94, "Hf": 0.0, "Pr": 0.05}, "lowest_empty_state_shares": {"Si": 0.0, "O": 0.4, "Hf": 0.6, "Pr": 0.0}, "threshold_shift_V": -0.197, "largest_force_left_eV_per_angstrom": 0.133, "dopants": {"Pr": {"effective_coordination_number": 5.66, "oxygen_bond_angstrom": 2.428, "share_of_its_oxygens_on_Si": 0.41, "share_of_its_oxygens_on_Hf": 0.35}}, "Si_O_Si_bridges": 43, "oxygens_on_one_Si": 10, "O_O_bonds": 0}, "structure_from_the_learned_potentials": {"cell_angstrom": [10.5, 10.5, 31.0], "elements": "Si Si O O O O Si Si O Si Si Si O O Si O O O O O Si Si Si O Si Si O O Si Si O Si O O O O O Si Si O O O O O O O O O O O Si O Si O O O Si O O O Si O O O O O O O O Si Si O O O O O O O O Hf Hf O Hf Hf O O Hf O O Hf Hf O O O Hf O O O O O O O Hf O O Hf Hf Hf Hf O O Hf Hf O O O Hf Hf O O O O O O Hf O O Hf Hf O O O O Hf O O Hf O O O Hf O Hf O O Pr O Pr O Pr O O O Pr O O Pr O Pr Pr Pr Pr O Pr Pr O Pr O O O O O O O", "tags": "010100010111011111010101011000001110111100011011101101011010000110011010122222112222222112211212121211111112222112212221112122121212211111221111111111111111111111111111111111", "positions_angstrom": [[0.085, 1.847, 6.32], [1.08, 8.137, 9.337], [5.733, 1.923, 8.983], [1.385, 3.129, 11.618], [9.48, 2.924, 5.689], [9.494, 8.159, 6.26], [8.336, 3.964, 6.316], [1.744, 10.266, 11.416], [6.788, 7.422, 6.03], [6.181, 4.868, 14.247], [6.891, 2.29, 10.057], [2.836, 2.458, 11.205], [6.843, 3.628, 5.741], [3.549, 7.013, 12.27], [4.786, 7.234, 11.212], [0.149, 0.11, 11.313], [6.894, 4.918, 12.751], [10.243, 5.044, 12.303], [8.656, 5.58, 6.211], [9.637, 7.931, 15.726], [0.212, 9.227, 6.611], [10.354, 3.71, 11.464], [4.4, 2.756, 8.588], [10.337, 4.404, 15.354], [8.275, 7.118, 6.692], [8.792, 7.344, 9.798], [1.739, 8.86, 10.613], [4.267, 8.167, 5.249], [3.259, 9.254, 5.999], [3.869, 7.798, 8.367], [1.657, 8.867, 5.888], [5.261, 3.991, 6.002], [2.89, 1.01, 15.366], [9.349, 2.598, 12.144], [8.484, 0.098, 12.495], [4.216, 2.88, 5.377], [7.245, 7.908, 14.407], [6.026, 8.568, 13.601], [6.837, 5.214, 11.134], [6.996, 3.895, 10.246], [1.594, 2.156, 5.771], [10.28, 0.24, 6.124], [2.362, 7.375, 8.795], [4.595, 8.011, 9.808], [2.556, 0.948, 10.649], [8.092, 7.309, 8.312], [6.218, 10.132, 13.558], [3.614, 3.194, 9.949], [8.305, 1.688, 9.51], [3.715, 9.208, 7.569], [8.096, 1.675, 12.561], [8.744, 8.785, 10.568], [5.203, 6.975, 5.928], [5.917, 7.984, 12.086], [8.313, 3.641, 7.896], [8.019, 6.266, 10.746], [9.511, 9.559, 11.793], [0.012, 2.103, 7.922], [10.393, 7.064, 9.655], [4.516, 6.73, 7.368], [3.172, 1.799, 6.048], [5.078, 5.465, 5.302], [3.427, 1.845, 7.659], [2.44, 7.019, 14.839], [9.999, 3.717, 9.884], [3.462, 0.288, 5.492], [4.916, 3.97, 7.614], [7.394, 5.256, 15.264], [6.76, 1.774, 11.594], [9.313, 2.744, 8.79], [3.726, 6.97, 13.902], [0.502, 9.185, 8.23], [2.952, 6.003, 17.989], [4.36, 4.292, 23.938], [1.884, 2.536, 25.696], [4.692, 6.041, 25.75], [9.942, 2.534, 25.751], [1.884, 6.039, 25.697], [8.426, 0.968, 20.017], [9.45, 6.039, 20.256], [3.25, 9.538, 24.223], [7.132, 9.54, 25.695], [5.838, 7.787, 25.325], [0.586, 4.284, 25.326], [4.36, 0.789, 23.939], [1.832, 7.789, 23.738], [0.585, 7.785, 25.325], [6.003, 2.187, 21.068], [2.097, 9.442, 17.045], [0.588, 0.784, 25.326], [8.5, 9.537, 24.223], [4.802, 9.576, 18.508], [0.337, 6.057, 21.865], [9.612, 0.786, 23.938], [4.171, 2.711, 20.406], [7.083, 7.785, 23.738], [8.76, 9.551, 18.12], [1.884, 9.537, 25.696], [3.018, 9.475, 22.112], [7.134, 6.04, 25.698], [5.315, 4.568, 20.675], [2.928, 6.037, 21.961], [7.044, 4.106, 21.573], [3.033, 2.601, 22.105], [3.207, 0.751, 20.225], [1.532, 7.77, 21.573], [1.596, 4.392, 21.587], [3.249, 6.041, 24.224], [5.835, 0.787, 25.326], [4.692, 9.538, 25.75], [7.13, 2.537, 25.695], [4.207, 9.344, 20.4], [9.628, 9.555, 19.913], [9.943, 6.035, 25.748], [1.832, 4.288, 23.74], [8.374, 9.51, 22.008], [8.499, 2.535, 24.224], [8.5, 6.036, 24.223], [4.69, 2.541, 25.751], [0.501, 0.638, 19.677], [0.352, 4.505, 19.892], [9.343, 5.963, 18.217], [9.61, 4.283, 23.939], [8.298, 2.557, 22.184], [3.25, 2.54, 24.223], [7.082, 0.787, 23.739], [2.904, 4.24, 19.981], [5.835, 4.289, 25.327], [9.823, 2.605, 19.832], [7.08, 4.289, 23.74], [8.351, 4.131, 20.107], [1.832, 0.79, 23.738], [9.611, 7.786, 23.936], [6.992, 7.935, 21.589], [8.09, 7.734, 19.97], [5.215, 7.477, 20.898], [7.333, 0.806, 21.695], [5.415, 6.289, 18.303], [4.361, 7.79, 23.937], [9.942, 9.535, 25.75], [1.635, 0.732, 21.56], [10.277, 2.714, 17.931], [4.062, 6.063, 19.84], [5.994, 9.865, 21.19], [5.562, 3.5, 14.844], [8.505, 3.096, 16.042], [4.571, 8.323, 14.383], [3.775, 7.986, 17.083], [2.434, 3.411, 16.515], [1.472, 2.679, 14.447], [7.939, 6.021, 21.95], [0.153, 7.761, 19.972], [9.974, 8.596, 12.998], [6.5, 0.843, 18.257], [2.877, 7.855, 19.954], [6.662, 0.371, 16.18], [9.33, 6.366, 13.977], [5.368, 5.781, 10.805], [0.928, 4.961, 17.444], [8.393, 10.058, 14.979], [4.789, 4.157, 17.091], [7.998, 7.444, 17.373], [0.513, 9.573, 21.707], [4.9, 1.309, 14.205], [1.275, 9.407, 14.849], [0.564, 2.51, 21.487], [2.156, 1.175, 17.659], [10.463, 0.949, 15.138], [4.335, 2.275, 18.443], [4.826, 5.812, 14.296], [7.721, 1.942, 14.086], [3.577, 2.486, 12.63], [6.834, 3.037, 17.544], [2.282, 10.131, 12.908]]}, "structure_after_r2SCAN": {"cell_angstrom": [10.5, 10.5, 31.0], "elements": "Si Si O O O O Si Si O Si Si Si O O Si O O O O O Si Si Si O Si Si O O Si Si O Si O O O O O Si Si O O O O O O O O O O O Si O Si O O O Si O O O Si O O O O O O O O Si Si O O O O O O O O Hf Hf O Hf Hf O O Hf O O Hf Hf O O O Hf O O O O O O O Hf O O Hf Hf Hf Hf O O Hf Hf O O O Hf Hf O O O O O O Hf O O Hf Hf O O O O Hf O O Hf O O O Hf O Hf O O Pr O Pr O Pr O O O Pr O O Pr O Pr Pr Pr Pr O Pr Pr O Pr O O O O O O O", "tags": "010100010111011111010101011000001110111100011011101101011010000110011010122222112222222112211212121211111112222112212221112122121212211111221111111111111111111111111111111111", "positions_angstrom": [[0.085, 1.847, 6.32], [1.105, 8.192, 9.37], [5.733, 1.923, 8.983], [1.395, 3.261, 11.608], [9.48, 2.924, 5.689], [9.494, 8.159, 6.26], [8.336, 3.964, 6.316], [1.435, 10.446, 11.187], [6.788, 7.422, 6.03], [6.004, 4.945, 14.11], [6.906, 2.282, 10.042], [2.775, 2.499, 11.109], [6.843, 3.628, 5.741], [3.446, 7.018, 12.048], [4.78, 7.186, 11.112], [-0.14, 0.0, 10.764], [6.828, 4.976, 12.681], [10.206, 5.2, 12.129], [8.656, 5.58, 6.211], [9.545, 7.994, 15.406], [0.212, 9.227, 6.611], [10.355, 3.813, 11.428], [4.4, 2.756, 8.588], [9.994, 4.635, 15.099], [8.275, 7.118, 6.692], [8.722, 7.394, 9.803], [1.815, 8.977, 10.6], [4.267, 8.167, 5.249], [3.259, 9.254, 5.999], [3.869, 7.798, 8.367], [1.657, 8.867, 5.888], [5.261, 3.991, 6.002], [2.958, 0.854, 15.148], [9.431, 2.654, 12.191], [8.619, 0.159, 12.56], [4.216, 2.88, 5.377], [7.0, 8.019, 14.555], [5.918, 8.599, 13.519], [6.797, 5.22, 11.044], [7.013, 3.886, 10.209], [1.594, 2.156, 5.771], [10.28, 0.24, 6.124], [2.362, 7.375, 8.795], [4.659, 8.048, 9.762], [2.311, 1.086, 10.438], [8.092, 7.309, 8.312], [6.171, 10.112, 13.201], [3.616, 3.25, 9.92], [8.31, 1.678, 9.49], [3.715, 9.208, 7.569], [8.161, 1.717, 12.568], [8.375, 8.824, 10.502], [5.203, 6.975, 5.928], [5.914, 7.759, 12.117], [8.313, 3.641, 7.896], [7.989, 6.26, 10.718], [9.335, 9.554, 11.603], [0.012, 2.103, 7.922], [10.348, 7.234, 9.78], [4.516, 6.73, 7.368], [3.172, 1.799, 6.048], [5.078, 5.465, 5.302], [3.427, 1.845, 7.659], [2.274, 7.052, 14.569], [9.996, 3.729, 9.861], [3.462, 0.288, 5.492], [4.916, 3.97, 7.614], [7.122, 5.419, 15.195], [6.832, 1.809, 11.6], [9.313, 2.744, 8.79], [3.577, 7.006, 13.668], [0.502, 9.185, 8.23], [2.773, 5.892, 17.572], [3.965, 4.241, 23.509], [1.488, 2.486, 25.266], [4.298, 5.991, 25.32], [9.547, 2.484, 25.321], [1.489, 5.988, 25.267], [8.07, 0.897, 19.575], [9.107, 5.979, 19.792], [2.855, 9.488, 23.793], [6.737, 9.49, 25.265], [5.442, 7.737, 24.895], [0.191, 4.233, 24.896], [3.965, 0.739, 23.509], [1.437, 7.739, 23.308], [0.19, 7.734, 24.895], [5.636, 2.148, 20.712], [1.751, 9.278, 16.766], [0.193, 0.734, 24.896], [8.105, 9.487, 23.793], [4.409, 9.589, 18.119], [-0.016, 6.029, 21.424], [9.217, 0.735, 23.508], [3.811, 2.667, 20.012], [6.688, 7.734, 23.308], [8.364, 9.511, 17.611], [1.488, 9.486, 25.266], [2.632, 9.426, 21.689], [6.739, 5.99, 25.268], [4.993, 4.511, 20.188], [2.577, 5.992, 21.551], [6.694, 4.053, 21.138], [2.658, 2.554, 21.694], [2.831, 0.7, 19.833], [1.169, 7.722, 21.118], [1.25, 4.351, 21.16], [2.854, 5.99, 23.794], [5.44, 0.737, 24.896], [4.297, 9.487, 25.32], [6.735, 2.486, 25.265], [3.85, 9.305, 19.99], [9.296, 9.498, 19.362], [9.548, 5.985, 25.318], [1.437, 4.237, 23.31], [7.982, 9.459, 21.634], [8.104, 2.484, 23.794], [8.105, 5.985, 23.793], [4.295, 2.491, 25.321], [0.134, 0.598, 19.232], [0.026, 4.455, 19.485], [8.966, 5.804, 17.783], [9.215, 4.233, 23.509], [7.951, 2.501, 21.753], [2.855, 2.49, 23.793], [6.687, 0.736, 23.309], [2.57, 4.21, 19.579], [5.44, 4.238, 24.897], [9.472, 2.555, 19.438], [6.685, 4.239, 23.31], [8.023, 4.078, 19.714], [1.438, 0.74, 23.308], [9.216, 7.736, 23.506], [6.664, 7.892, 21.142], [7.757, 7.702, 19.51], [4.861, 7.453, 20.531], [6.988, 0.752, 21.27], [5.209, 6.373, 17.911], [3.966, 7.739, 23.507], [9.547, 9.485, 25.32], [1.255, 0.67, 21.13], [9.928, 2.734, 17.556], [3.771, 6.034, 19.428], [5.685, 9.84, 20.639], [5.459, 3.535, 14.642], [8.233, 3.326, 15.935], [4.386, 8.378, 14.171], [3.513, 7.953, 16.71], [2.163, 3.302, 16.133], [1.4, 2.277, 14.097], [7.581, 5.982, 21.512], [-0.178, 7.707, 19.48], [9.901, 8.488, 12.663], [6.09, 0.832, 17.966], [2.548, 7.791, 19.525], [6.294, 0.343, 15.878], [9.103, 6.384, 13.76], [5.318, 5.731, 10.664], [0.69, 4.884, 17.065], [8.287, 10.108, 15.044], [4.437, 4.087, 16.777], [7.516, 7.28, 16.986], [0.125, 9.509, 21.238], [4.953, 1.285, 14.089], [0.968, 9.176, 14.576], [0.209, 2.458, 21.073], [1.864, 1.025, 17.237], [10.472, 0.768, 15.227], [3.988, 2.188, 18.093], [4.63, 5.839, 14.141], [7.734, 1.966, 14.085], [3.534, 2.356, 12.507], [6.475, 3.024, 17.354], [1.577, 10.627, 12.769]]}, "notes_on_the_results": {"known_limit": "Where our DFT code holds a lanthanide's 4f shell in the core, it uses pslibrary's PAW files with an added f projector. That projector was set by agreement with VASP, so a repeat in VASP isn't wholly independent. "}, "run_times": ["melt and quench of 2 cells with the learned potential PET-MAD, 64 runs (174 atoms): 2,315 to 6,805 s each on 4 vCPUs (AMD EPYC, Intel Xeon).", "r²SCAN relaxation in our DFT code, 128 runs (174 atoms): 188 to 1,014 s each on 16 vCPUs (AMD EPYC, Intel Xeon).", "HSE06 single point in our DFT code, 4 runs (174 atoms): 614 to 946 s each on 16 vCPUs (AMD EPYC, Intel Xeon)."]}